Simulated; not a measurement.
{"fragment": "SiH3", "formula": "SiH3", "covered_by": "N(CH3)2*, 5 in the cell, or 3.7 a nm²", "face": "Mo₃Si(110)", "about": "Part of a network of reactions for the thermal atomic layer deposition of Mo3Si on itself. The slab was cut from the crystal at rev-vdW-DF2's lattice (a = 4.891 Å), and is 6.7 Å thick, with its lowest 44% of atoms held and Si outermost. In rev-vdW-DF2 it had the lowest surface energy of 15 endings of 5 low-index faces that aren't polar, each in its smallest cell, at chemical potentials midway between those of the film's equilibria with its two neighbouring solids. In rev-vdW-DF2's tests of this slab with Cl, CO and an adatom, a finer k-mesh than the energies' moved an energy of adsorption by up to 0.008 eV (0.5%), a wider cell (where the site was the same) by 0.005 eV (0.3%), and more held layers by 0.05 eV (3.1%), where the percentages are of those energies' mean size.", "method": "Plane-wave PAW DFT in our DFT code. rev-vdW-DF2 made the structures and vibrations, from starts that learned potentials proposed, and r²SCAN+rVV10, optB88-vdW and RPBE are single points on those structures. optB88-vdW is close kin to rev-vdW-DF2, so their agreement shows little. RPBE has no dispersion, so it binds large fragments too weakly, to the slab and to each other. A star marks what is adsorbed. Energies are electronic, with no zero-point energy unless they say so. PET-MAD ran with D3 dispersion. The slab is Mo48Si24, with its lowest 32 atoms held, in a cell of 1.35 nm² by 22.5 Å, with a dipole correction. Its k-mesh is 2×2 shifted for structures and 3×3 shifted for energies, which are extrapolated from a Gaussian smearing of 0.2 eV. Each energy had a search for lower electronic states. rev-vdW-DF2's also tested for a magnet, and the other methods have spin only where it found one. In a bond or a structure the slab's atoms are marked (s) and the layer's (l), and z is from the slab's highest atom under the layer alone. Atoms count as bonded within 1.22 times the sum of their covalent radii plus 0.1 Å, and hollows of different stacking aren't told apart. Wavenumbers are with the slab held still, so by the reduced mass the stretch of a bond to one of its atoms is too low, by up to about half where that atom is much the lighter. The layer is held still too, so the stretch of a heavy atom's bond to one of its light atoms can be several times too low. The layer's copies are spectators, and whatever the equation names is added to them. Every structure has that same count, which stay whole on the slab but are arranged anew, and its energy is taken against the layer alone, as its own search arranged it, which needn't be the lowest way. What is added can squeeze the spectators into the rest of a small cell, which can cost more than on a wide face at this coverage. Only a metal atom that is added, bare or in a complex, may bond to spectators, and not if one of its ligands is their like. Any other bond to one counts as another species, and so as another step. Whether such a layer would form, or last at a process's temperature, isn't tested here.", "the_layer_alone_in_rev-vdW-DF2": {"copies_by_their_bonds": {"N to 1 Mo and 1 Si": 3, "N to 1 Si": 2}}, "known_errors": ["Against 9 binding energies of H, O and small molecules on Ru, Rh and Ir, derived from measurements, the mean absolute error was 0.33 eV (29% of the mean size) in rev-vdW-DF2, 0.49 (43%) in r²SCAN+rVV10, 0.33 (29%) in optB88-vdW and 0.29 (25%) in RPBE. In rev-vdW-DF2, all of them were too strong. RPBE's error is mostly that of NH₃ and two alkanes, which it binds too weakly or not at all. In rev-vdW-DF2, 7 differences between them of over 0.2 eV (0.61 on average) were 25% off, and 100% had the right sign. So rev-vdW-DF2 missed our pass mark (0.2 eV and 25%, with differences under 50% off and 85% right in sign). Trends between faces are barely tested. No measured case had a halogen, a precursor or a large ligand, or was on Mo or a compound.", "That check is of clean faces. Among spectators only two values were checked, water's binding among O on Ru and CO's barrier to burning among O on Rh (with 0.44 of a layer, against the measured 0.5), and the mean absolute error was 0.18 eV (20% of the mean size) in rev-vdW-DF2, 0.33 (37%) in r²SCAN+rVV10, 0.18 (21%) in optB88-vdW and 0.27 (30%) in RPBE. These are too few for a pass.", "A lower arrangement may exist. A fragment that is no step's reactant has seldom had such a start.", "Of 161 random states and tops on covered faces, a search twice as long from another seed found one lower by over 0.1 eV for 29 (18%), by 1.12 eV at most, and only a higher one for 25. It found one for 1 of the 2 that had none.", "In 14 random cases with no spin in the narrower cells, VASP's r²SCAN+rVV10 gave the saddles' heights over their two ends within 0.008 eV of this program's on average (1.0% of their mean size), and 0.04 eV at worst."], "search": "The learned potential PET-MAD relaxed 64 starts, and then 32 changes to the lowest. Some were set aside, as it bonded to a spectator (6 starts). Another learned potential relaxed the lowest again. DFT relaxed 4 of the proposed structures.", "reaction": "SiH4(g) → SiH3* + 0.5 H2(g)", "its_energy_eV": {"covered": {"rev-vdW-DF2": -0.61, "r²SCAN+rVV10": -0.72, "optB88-vdW": -0.54, "RPBE": 0.22, "range": "0.94 eV, 180% of their mean size (0.18 eV without RPBE)", "signs": "differ, but only by RPBE's"}, "clean": {"rev-vdW-DF2": -1.18, "r²SCAN+rVV10": -1.31, "optB88-vdW": -0.98, "RPBE": -0.67}}, "rise_from_the_clean_face_eV": {"rev-vdW-DF2": 0.56, "r²SCAN+rVV10": 0.59, "optB88-vdW": 0.44, "RPBE": 0.9, "range": "0.46 eV, 74% of their mean size (0.15 eV without RPBE)", "signs": "agree"}, "in_rev-vdW-DF2": {"bonded": "Si to 2 Mo and 2 Si; H to 1 Mo", "bonded_on_the_clean_face": "Si to 2 Mo and 2 Si; H to 1 Mo (×2)", "bonds_to_the_slab_Å": {"Si1–Mo(s)": [2.55, 2.65], "Si1–Si(s)": [2.74, 2.8], "H2–Mo(s)": [1.85]}, "own_bonds_Å": {"Si1–H2": 1.67, "Si1–H3": 1.51, "Si1–H4": 1.52}, "bader_charge_e": -0.31, "bader_charges_e": {"Si1": 1.56, "H2": -0.56, "H3": -0.66, "H4": -0.65}, "work_function_eV": {"the_layer_alone": 3.42, "with_it": 3.58}, "wavenumbers_cm-1": "140 222 292 507 512 642 713 948 1279 1466 1971 2005", "to_the_nearest_spectators_Å": ["H3–H(l) 2.73", "H2–C(l) 3.09", "Si1–N(l) 3.19"], "structure_Å": "Si1 0.00 0.00 1.53; H2 1.62 0.00 1.15; H3 0.02 1.16 2.51; H4 0.15 -1.18 2.47; Mo(s) -1.59 -0.02 -0.47; Mo(s) 1.47 0.14 -0.68; Si(s) -0.06 -2.08 -0.26; Si(s) -0.18 2.17 -0.23; H(l) -0.27 3.85 2.17; C(l) 3.53 -2.20 2.18; N(l) -3.15 0.47 1.35"}, "run_times": ["a search for a fragment's layers with the learned potential PET-MAD (162 atoms): 3,865 s on 16 vCPUs (AMD EPYC).", "anneals by molecular dynamics, and relaxations with a learned potential, and not DFT (117 atoms): 123 s on one shared H100.", "relaxations with a learned potential, and not DFT, 2 runs (117 to 121 atoms): 1 to 2 s each on one shared H100.", "rev-vdW-DF2 relaxation of a slab in our DFT code, 9 runs (117 to 121 atoms): 108 to 592 s each on 16 vCPUs (AMD EPYC, Intel Xeon).", "rev-vdW-DF2 single point on a slab in our DFT code, with a search for lower electronic states, 4 runs (117 to 121 atoms): 31 to 382 s each on 16 vCPUs (AMD EPYC).", "a search for a fragment's poses with the learned potential PET-MAD (76 atoms): 140 s on 16 vCPUs (AMD EPYC).", "a search for a fragment's poses among spectators with the learned potential PET-MAD (121 atoms): 611 s on 16 vCPUs (AMD EPYC).", "r²SCAN+rVV10 single point on a slab in our DFT code, with a search for lower electronic states, 2 runs (117 to 121 atoms): 278 to 651 s each on 16 vCPUs (Intel Xeon).", "optB88-vdW single point on a slab in our DFT code, with a search for lower electronic states, 2 runs (117 to 121 atoms): 50 to 81 s each on 16 vCPUs (AMD EPYC, Intel Xeon).", "RPBE single point on a slab in our DFT code, with a search for lower electronic states, 2 runs (117 to 121 atoms): 49 to 68 s each on 16 vCPUs (Intel Xeon).", "rev-vdW-DF2 force constants of an adsorbate by finite differences in our DFT code (121 atoms): 299 s on 16 vCPUs (AMD EPYC)."]}